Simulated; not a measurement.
{"formula": "SrCaO2", "space_group": "I4_1/amd", "property": "quasiparticle band gap", "method": {"name": "G₀W₀ from r²SCAN, without phonons or spin–orbit coupling, but for the values that name the coupling", "program": "dft", "known_error": "In our tests on 25 oxides such as SnO₂, CaO and LaAlO₃, G₀W₀ from r²SCAN missed 12 measured band gaps by 0.4 eV on average, either way, and lay 0.3 above 13 edges of absorption."}, "notes": ["For the gap with spin–orbit coupling, each band edge is moved as the coupling moves it in r²SCAN.", "Excitons absorb light below this gap: by some tens of meV in a covalent semiconductor, by up to several tenths of an eV in an oxide, and by 1 to 4 eV where molecular ions or separate groups, such as NO₂⁻ or VO₄³⁻, hold them.", "The DFT code gives the quasiparticle levels, and our own scripts extrapolate them in plane waves and k-points and interpolate them onto a denser mesh of k-points."], "caution": "The crystal's structure or ground state is in some doubt; see the notes after the results.", "structure": {"origin_choice": 2, "cell": {"a": 5, "c": 9.926}, "sites": [["Sr", "4a", 0, 0.75, 0.125], ["Ca", "4b", 0, 0.25, 0.375], ["O", "8e", 0, 0.25, 0.1351]], "relaxed_in": "r²SCAN", "starting_structure": "a calculated one from the Alexandria database"}, "values": {"band_gap_eV": 6.01, "gap_type": "direct", "valence_top_at": "Γ", "conduction_bottom_at": "Γ", "least_direct_gap_eV": 6.01, "numerical_error_eV": 0.1, "quasiparticle_weight_at_valence_top": 0.77, "quasiparticle_weight_at_conduction_bottom": 0.85, "gap_between_the_same_states_in_r²SCAN_eV": 3.96, "gap_between_the_same_states_with_bare_exchange_eV": 13.8, "band_gap_with_spin_orbit_eV": 5.99, "least_direct_gap_with_spin_orbit_eV": 5.99}, "ground_state": {"method": "r²SCAN", "program": "dft", "energy_above_hull_meV_per_atom": 35, "band_gap_eV": 3.96, "magnetic_order": "none"}, "notes_on_the_results": {"notes": ["On 64 k-points, with the screening and the empty bands cut off at 100 eV, G₀W₀'s gap is an unconverged 5.47 eV. Extrapolating the mesh, from 16 and 64 points, changes that by +0.01 eV. Extrapolating the basis, by runs with harder PAW files and cutoffs of up to 260 eV on a coarser mesh, and by a remainder that is fitted to higher cutoffs in small cells, changes it by +0.53 eV. The numerical error is about ±0.10 eV, mostly from the basis.", "The remaining notes are on the crystal's structure and ground state.", "Another structure of this formula, one from Alexandria in space group R-3m, lies 6 meV per atom below the crystal."]}, "run_times": {"this_property": ["G₀W₀@r²SCAN quasiparticle energies with their ground state, 6 runs (8 atoms): from 13 s (2×2×2 k-mesh, 314 bands, 100 eV screening cutoff) to 97 s (2×2×2 k-mesh, 1,213 bands, 260 eV screening cutoff) on 4 vCPUs (Intel Xeon), summing to 3.8 min.", "r²SCAN single point with band energies, 2 runs (8 atoms, 75 k-points): 7 s (bands at 1 k-point) and 8 s (bands at 6 k-points) on 4 vCPUs (Intel Xeon).", "r²SCAN+SOC single point with band energies (8 atoms, 75 k-points, with a search for the band edges over many further k-points): 28 s on 16 vCPUs (Intel Xeon).", "Together these used 24 vCPU-minutes."]}}